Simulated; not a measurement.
{"formula": "Sc8C3ON3", "space_group": "R-3m", "property": "optical response and colour of a metal", "method": {"name": "r²SCAN", "program": "dft", "known_error": "In our tests on 21 metals, its reflectance near 633 nm missed the measured one by 4 percentage points in the median, but by 19 to 28 in copper, TiN and AuAl₂, and in an earlier test by 38 in VN."}, "notes": ["The spectrum is that of independent particles, without local fields or spin–orbit coupling. The free electrons' damping isn't calculated, but taken as 0.1 eV. The transitions between bands are smeared by 0.1 eV, and their lifetimes, which would smooth peaks and dips, are left out.", "A reflectance is a flat surface's at normal incidence, and the colour is that of its mirror reflection in daylight. They and ε are means over polarisations. The film is free-standing and has that mean ε, and the sunlight is AM1.5G. The sphere is far smaller than the wavelength, and a value for a range is a mean over photon energy. The dip is the lowest clear local minimum from 390 to 750 nm, and its place is only rough.", "The lowest plasmon is taken as the first energy at which ε₁ rises through zero with an ε₂ under 2, or under 5 if that zero is sharp. The strongest peak of energy loss can lie far higher. Over 8 eV ε₁ often grazes zero, so the plasmon can be many eV wide, and another zero could have counted. Its energy hasn't been tested against measurement."], "values": {"unscreened_plasma_energy_of_free_electrons_eV": 2.65, "least_unscreened_plasma_energy_over_polarisations_eV": 2.32, "polarisation_of_plasmon_and_onset": "across c", "lowest_plasmon_eV": 12.37, "interband_onset_eV": null, "reflectance_percent": {"450 nm": 30, "550 nm": 33, "633 nm": 30, "650 nm": 31}, "permittivity_at_633_nm": {"ε1": 3.9, "ε2": 7.2}, "dip_in_reflectance": {"wavelength_nm": 600, "reflectance_percent": 30}, "interband_ε2": {"0.5 eV": 12, "0.75 eV": 18, "1 eV": 14, "1.25 eV": 14, "1.5 eV": 9.9, "2 eV": 7.0, "3 eV": 6.3, "5 eV": 6.0}, "colour_CIELAB": {"L*": 64, "a*": -7, "b*": 3, "C*": 8}, "sunlight_absorbed_by_an_opaque_piece_percent": 62, "daylight_through_a_10_nm_film_percent": 46, "width_of_hyperbolic_range_eV": 0.0, "absorption_of_a_small_sphere_in_water_um2_per_um3": {"400 to 700 nm": 18, "700 to 1350 nm": 9.9}, "mean_interband_ε2_from_800_to_2500_nm": 14}, "structure": {"cell": {"a": 6.459, "c": 15.853}, "sites": [["Sc", "6c", 0, 0, 0.2521], ["Sc", "18h", 0.1639, 0.8361, 0.5824], ["C", "9d", 0.5, 0, 0.5], ["O", "3b", 0, 0, 0.5], ["N", "9e", 0.5, 0, 0]], "relaxed_in": "r²SCAN", "starting_structure": "a calculated one from the Alexandria database"}, "ground_state": {"method": "r²SCAN", "program": "dft", "energy_above_hull_meV_per_atom": 105, "magnetic_order": "none"}, "notes_on_the_results": {"notes": ["The free electrons' plasma energy is 2.65 eV (2.8 across c and 2.3 along c). The plasmon is given for light polarised across c, where the crystal conducts best. That polarisation's ε₁ first rises through zero at 0.65 eV, but with an ε₂ of 19 that is too damped to count as a plasmon. The lowest zero that is sharp, or has little loss, is the plasmon at 12.37 eV.", "Up to 8 eV, the mean ε₂ of the transitions between bands has local peaks of 18 at 0.8 eV, 9.9 at 2.4 eV and 7.6 at 6.1 eV. For light polarised across c, the ε₂ of the transitions between bands is already over 1 at 0.3 eV, the lowest energy that is looked at, so no onset is given. A clear window, in which it stays under 1 just above the plasmon, is looked for only where the plasmon lies under 5 eV.", "Between 0.5 and 5 eV, a small sphere of it in water absorbs with its most prominent peak at 1.80 eV, where its cross-section for each volume is 15 μm² per μm³ and ε is 2.6 + 8.1i for the polarisation that absorbs most. By 5 eV that cross-section has risen further, to 36. The sphere's plasmon needs ε₁ near −3.5 and a small ε₂.", "From 0.77 eV to 0.96 eV, ε₁ is negative for one polarisation and positive for another, and that is the widest of several such stretches. But to count as hyperbolic it has to be larger in size than ε₂ in both, and no such range is 0.05 eV wide. Within that stretch it comes nearest at 0.84 eV, where ε is −1.5 + 20i across c and 5.4 + 14i along c."]}, "run_times": {"this_property": ["r²SCAN single point with independent-particle optics (15 atoms, 7×7×7 k-mesh, 162 bands, k·p interpolation between the k-points): 95 s on 4 vCPUs (AMD EPYC)."]}}